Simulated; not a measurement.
{"material": "amorphous Si₇₃Al₁₅Sr₁₂ oxide", "nominal_atomic_percent": {"Al": 5.35, "O": 64.35, "Si": 26.02, "Sr": 4.28}, "how_its_cells_were_made": "The learned potential PET-MAD-S 1.6 cooled 6 melts of about 100 atoms (starting temperature 4100 to 4500 K) at 91 to 98 K/ps, with its pressure corrected to DFT's, to 45% of their starting temperature, and then to 300 K in a few ps. VASP, in r²SCAN+rVV10 without spin, then relaxed each glass's atoms and volume at 0 K. Springs kept the hot anions from pairing. So fast a quench leaves more disorder than a real glass has, and the composition may really crystallise or unmix.", "cell": "Number 4 of 6. One cell's values scatter about the glass's.", "atoms_in_the_cell": {"Al": 6, "O": 65, "Si": 26, "Sr": 4}, "structure": {"method": "A learned potential's quench, last relaxed in r²SCAN+rVV10 by our DFT code.", "cubic_cell_side_angstrom": 11.026, "positions_angstrom": {"Al": [[2.98, 0.38, 7.21], [7.37, 3.25, 1.2], [7.95, 8.26, 2.44], [4.66, 7.86, 10.03], [4.48, 6.74, 3.51], [2.18, 8.01, 2.7]], "O": [[4.01, 8.43, 3.36], [5.25, 4.61, 7.04], [9.56, 6.21, 9.02], [0.44, 2.8, 7.4], [5.01, 5.91, 2.1], [4.71, 0.12, 7.19], [2.14, 4.67, 7.83], [4.8, 3.96, 9.97], [9.04, 3.04, 1.06], [3.29, 3.06, 0.99], [2.52, 5.17, 10.94], [7.37, 8.58, 9.28], [1.24, 5.26, 5.43], [10.53, 8.73, 9.03], [4.46, 10.85, 2.52], [9.97, 2.92, 3.97], [1.82, 3.89, 3.09], [6.85, 4.06, 2.68], [8.78, 8.91, 7.11], [6.52, 9.09, 2.92], [0.12, 0.58, 4.72], [0.31, 8.94, 5.05], [9.54, 2.58, 9.01], [2.53, 0.11, 8.87], [2.98, 2.17, 7.11], [7.16, 0.16, 6.55], [6.13, 8.81, 6.94], [4.49, 9.55, 9.71], [7.33, 4.56, 8.99], [6.76, 4.86, 0.39], [5.29, 10.3, 4.86], [2.86, 10.97, 0.4], [3.29, 6.48, 6.45], [0.74, 6.84, 7.61], [1.91, 9.81, 2.54], [4.83, 1.03, 10.08], [3.69, 4.38, 4.85], [7.65, 6.51, 2.49], [2.5, 7.6, 1.04], [6.66, 2.41, 5.35], [2.72, 6.38, 3.53], [9.03, 1.94, 6.56], [7.38, 1.63, 9.86], [10.91, 10.53, 7.07], [0.48, 7.63, 2.84], [9.22, 4.43, 7.16], [10.2, 0.85, 2.34], [9.9, 0.9, 10.93], [5.57, 6.47, 9.42], [8.52, 0.72, 4.32], [2.21, 10.59, 5.92], [0.65, 2.62, 1.06], [2.45, 1.39, 2.65], [7.6, 6.62, 7.36], [5.82, 8.05, 0.35], [2.36, 2.9, 9.54], [9.77, 6.75, 4.77], [3.07, 7.3, 9.57], [9.03, 10.91, 8.8], [6.81, 10.5, 0.09], [8.38, 8.6, 0.74], [6.28, 1.89, 1.14], [9.36, 8.88, 3.22], [5.41, 6.31, 4.9], [0.6, 6.88, 10.37]], "Si": [[8.97, 1.22, 9.64], [1.96, 3.08, 7.96], [5.8, 10.3, 6.39], [1.82, 5.9, 6.84], [10.2, 1.95, 1.14], [2.27, 4.96, 4.21], [3.64, 10.86, 9.98], [5.13, 9.63, 3.4], [9.87, 2.94, 7.48], [4.52, 5.45, 5.96], [6.25, 0.93, 10.85], [7.44, 8.21, 7.7], [7.07, 8.9, 10.86], [2.89, 10.96, 2.01], [6.03, 5.06, 9.87], [10.9, 7.14, 8.96], [9.83, 9.77, 7.97], [8.42, 5.47, 8.15], [1.99, 2.78, 1.94], [9.99, 1.35, 3.91], [7.81, 1.34, 5.63], [3.25, 3.81, 10.55], [10.45, 7.96, 4.05], [0.65, 10.39, 5.63], [2.19, 6.75, 10.76], [6.53, 5.52, 1.96]], "Sr": [[5.06, 2.39, 3.54], [8.61, 4.81, 4.54], [5.56, 2.45, 7.75], [10.72, 9.41, 1.14]]}}, "density": {"method": "The volume that VASP's r²SCAN+rVV10 gave after the learned potential's quench.", "known_error": "It was 4% from the measured density (root mean square) in 45 oxide glasses and dense films.", "g_per_cm3": 2.83}, "thermal_conductivity": {"method": "Calculated by the harmonic theory of Allen and Feldman, in r²SCAN+rVV10 without spin, by our plane-wave PAW DFT code. That relaxed the cell's atoms again at its volume, to 0.003 eV/Å, and found its force constants by perturbation theory, at 500 eV and Γ. They were interpolated to 4×4×4 wavevectors, with the long-ranged forces of the Born charges. A mode's diffusivity sums its couplings to the others by the heat flux, and we gave that sum's delta function a Gaussian's standard deviation of 1.4 meV, which is four spacings of the lower half of the modes. The modes have Bose–Einstein statistics, and the structure is frozen at every temperature. Anharmonicity, the long free paths of sound waves, any electrons' heat and a film's interfaces are left out.", "known_error": "It usually reads low, and it failed its check on films. For about 55 bulk oxide glasses at room temperature, it gave a median 0.8 of the measured value, and 0.65 to 1.1 for eight in ten. About a quarter of those were measured as diffusivities, which we multiplied by our own heat capacities. For 19 oxide and nitride films the median was 0.8 too, but that range was 0.5 to 1.6, and it predicted the changes between one laboratory's films no better than assuming none. In–Zn and In–Ga–Zn oxides read 0.45 to 0.75, and no oxide of Hf or Zr could be checked. Other temperatures are nearly unchecked, and the cold values can be much lower still, as Si₃N₄'s was at 100 K.", "at_300_k_w_per_m_k": 0.937, "along_x_y_and_z_at_300_k_w_per_m_k": [0.921, 0.983, 0.908], "by_temperature_w_per_m_k": {"100 K": 0.445, "150 K": 0.633, "200 K": 0.766, "250 K": 0.863, "300 K": 0.937, "400 K": 1.04, "500 K": 1.1, "600 K": 1.15}}, "dielectric_response": {"method": "Perturbation theory in r²SCAN+rVV10 by our DFT code, on a shifted 2×2×2 mesh, with the ions' part from the harmonic modes at Γ. One soft mode can dominate that part in a cell.", "known_error": "These weren't themselves checked against measurements. In 356 oxide cells both constants were a median 2% above those of a method in VASP, whose static constant erred by about 25% against measured oxides. That one was 1.6 to 1.8 times too high for five of nine films with much La or Zr, and only 0.4 to 0.6 of the four highest measured constants, those of Nb₂O₅, SrTa₂O₆, LaLuO₃ and a bismuth borate.", "electronic_dielectric_constant": 2.45, "static_dielectric_constant": 6.29, "mean_born_charges_e": {"Al": 2.68, "O": -1.69, "Si": 3.22, "Sr": 2.46}}, "run_times": ["r²SCAN+rVV10 relaxation, perturbation theory with a field and Allen–Feldman sums in our DFT code (101 atoms): 567 s on 16 vCPUs (AMD EPYC)."]}